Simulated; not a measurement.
{"formula": "LuBiO3", "space_group": "Pnma", "property": "shifts of the vibrations at Γ with pressure", "method": {"name": "harmonic modes at Γ, from force constants by perturbation theory in r²SCAN, in cells with 2% less and more volume, with the shape and atoms relaxed", "program": "The DFT code, with our own scripts for the modes and their slopes", "known_error": "In our tests on 14 insulators without moments, half of 62 measured slopes, all under 10 cm⁻¹ per GPa, were met within 0.4, and nine in ten within 1.1."}, "notes": ["A Grüneisen parameter is −d ln ν/d ln V, and a slope is that times the frequency over the bulk modulus, both at zero pressure and 0 K.", "In our tests, two codes' Grüneisen parameters differed by up to 0.15 for lines above 170 cm⁻¹, and mostly by up to 0.4 for those from 90 to 150, and none under 90 was compared. For a line near 90 cm⁻¹ that pressure softens fast, they were −5.9 and −4.4.", "Polar modes are taken at their transverse frequencies.", "The vibrations are calculated without spin–orbit coupling, which can shift them with such heavy atoms.", "The remaining notes are on the crystal's structure and ground state.", "With spin–orbit coupling a gap in r²SCAN is usually too narrow, so it needn't be nearer the real one than the gap without."], "values": {"highest_mode_slope_cm-1_per_GPa": 6.2, "highest_mode_gruneisen_parameter": 1.47, "least_gruneisen_parameter_of_modes_from_50_cm-1": -0.34, "modes": [{"frequency_cm-1": 61, "symmetry": "B1u", "allowed_in": "infrared", "gruneisen_parameter": 2.0, "slope_cm-1_per_GPa": 0.9, "kinetic_energy_and_motion": "Bi 67%, Lu 31%"}, {"frequency_cm-1": 66, "symmetry": "B3u", "allowed_in": "infrared", "gruneisen_parameter": 1.1, "slope_cm-1_per_GPa": 0.5, "kinetic_energy_and_motion": "Bi 58%, Lu 38%"}, {"frequency_cm-1": 72, "symmetry": "Au", "allowed_in": "neither Raman nor infrared", "gruneisen_parameter": -0.1, "slope_cm-1_per_GPa": -0.1, "kinetic_energy_and_motion": "Bi 77%"}, {"frequency_cm-1": 75, "symmetry": "B2u", "allowed_in": "infrared", "gruneisen_parameter": 1.4, "slope_cm-1_per_GPa": 0.8, "kinetic_energy_and_motion": "Lu 58%, O 27%, Bi 15%"}, {"frequency_cm-1": 80, "symmetry": "B3g", "allowed_in": "Raman", "gruneisen_parameter": 1.3, "slope_cm-1_per_GPa": 0.8, "kinetic_energy_and_motion": "Bi 88%"}, {"frequency_cm-1": 88, "symmetry": "Ag", "allowed_in": "Raman", "gruneisen_parameter": 1.0, "slope_cm-1_per_GPa": 0.7, "kinetic_energy_and_motion": "Bi 98%"}, {"frequency_cm-1": 92, "symmetry": "Au", "allowed_in": "neither Raman nor infrared", "gruneisen_parameter": 0.8, "slope_cm-1_per_GPa": 0.5, "kinetic_energy_and_motion": "Lu 80%"}, {"frequency_cm-1": 96, "symmetry": "B2g", "allowed_in": "Raman", "gruneisen_parameter": 0.7, "slope_cm-1_per_GPa": 0.5, "kinetic_energy_and_motion": "Bi 97%"}, {"frequency_cm-1": 102, "symmetry": "B1g", "allowed_in": "Raman", "gruneisen_parameter": 1.3, "slope_cm-1_per_GPa": 0.9, "kinetic_energy_and_motion": "Bi 87%"}, {"frequency_cm-1": 103, "symmetry": "B2u", "allowed_in": "infrared", "gruneisen_parameter": 0.1, "slope_cm-1_per_GPa": 0.0, "kinetic_energy_and_motion": "Lu 68%, Bi 21%"}, {"frequency_cm-1": 104, "symmetry": "Au", "allowed_in": "neither Raman nor infrared", "gruneisen_parameter": 0.1, "slope_cm-1_per_GPa": 0.1, "kinetic_energy_and_motion": "Lu 84%"}, {"frequency_cm-1": 109, "symmetry": "B2g", "allowed_in": "Raman", "gruneisen_parameter": 2.0, "slope_cm-1_per_GPa": 1.6, "kinetic_energy_and_motion": "Bi 97%"}, {"frequency_cm-1": 117, "symmetry": "B3u", "allowed_in": "infrared", "gruneisen_parameter": 1.5, "slope_cm-1_per_GPa": 1.3, "kinetic_energy_and_motion": "Lu 52%, Bi 42%"}, {"frequency_cm-1": 118, "symmetry": "Ag", "allowed_in": "Raman", "gruneisen_parameter": 1.1, "slope_cm-1_per_GPa": 0.9, "kinetic_energy_and_motion": "Bi 94%"}, {"frequency_cm-1": 126, "symmetry": "B1u", "allowed_in": "infrared", "gruneisen_parameter": 0.7, "slope_cm-1_per_GPa": 0.7, "kinetic_energy_and_motion": "Lu 62%, Bi 29%"}, {"frequency_cm-1": 144, "symmetry": "B3u", "allowed_in": "infrared", "gruneisen_parameter": 1.2, "slope_cm-1_per_GPa": 1.3, "kinetic_energy_and_motion": "Lu 78%, O 16%"}, {"frequency_cm-1": 148, "symmetry": "Au", "allowed_in": "neither Raman nor infrared", "gruneisen_parameter": 0.8, "slope_cm-1_per_GPa": 0.9, "kinetic_energy_and_motion": "Lu 77%, O 22%"}, {"frequency_cm-1": 156, "symmetry": "B2u", "allowed_in": "infrared", "gruneisen_parameter": 1.1, "slope_cm-1_per_GPa": 1.3, "kinetic_energy_and_motion": "Lu 86%"}, {"frequency_cm-1": 162, "symmetry": "B1u", "allowed_in": "infrared", "gruneisen_parameter": 1.4, "slope_cm-1_per_GPa": 1.7, "kinetic_energy_and_motion": "Lu 83%, Bi 16%"}, {"frequency_cm-1": 164, "symmetry": "B2u", "allowed_in": "infrared", "gruneisen_parameter": -0.3, "slope_cm-1_per_GPa": -0.3, "kinetic_energy_and_motion": "O 51%, Lu 41%"}, {"frequency_cm-1": 166, "symmetry": "Au", "allowed_in": "neither Raman nor infrared", "gruneisen_parameter": 0.4, "slope_cm-1_per_GPa": 0.5, "kinetic_energy_and_motion": "O 61%, Lu 38%"}, {"frequency_cm-1": 168, "symmetry": "B1u", "allowed_in": "infrared", "gruneisen_parameter": 1.2, "slope_cm-1_per_GPa": 1.6, "kinetic_energy_and_motion": "Lu 57%, O 27%, Bi 16%"}, {"frequency_cm-1": 187, "symmetry": "B3u", "allowed_in": "infrared", "gruneisen_parameter": 1.43, "slope_cm-1_per_GPa": 2.0, "kinetic_energy_and_motion": "Lu 58%, Bi 31%"}, {"frequency_cm-1": 197, "symmetry": "B1u", "allowed_in": "infrared", "gruneisen_parameter": -0.31, "slope_cm-1_per_GPa": -0.5, "kinetic_energy_and_motion": "O 75%"}, {"frequency_cm-1": 200, "symmetry": "B3u", "allowed_in": "infrared", "gruneisen_parameter": 0.6, "slope_cm-1_per_GPa": 0.9, "kinetic_energy_and_motion": "O 81%, Lu 15%"}, {"frequency_cm-1": 220, "symmetry": "B1g", "allowed_in": "Raman", "gruneisen_parameter": 0.64, "slope_cm-1_per_GPa": 1.0, "kinetic_energy_and_motion": "O 93%"}, {"frequency_cm-1": 232, "symmetry": "Ag", "allowed_in": "Raman", "gruneisen_parameter": 0.72, "slope_cm-1_per_GPa": 1.2, "kinetic_energy_and_motion": "O 99%"}, {"frequency_cm-1": 239, "symmetry": "B1u", "allowed_in": "infrared", "gruneisen_parameter": 0.18, "slope_cm-1_per_GPa": 0.3, "kinetic_energy_and_motion": "O 86%"}, {"frequency_cm-1": 242, "symmetry": "B3u", "allowed_in": "infrared", "gruneisen_parameter": -0.34, "slope_cm-1_per_GPa": -0.6, "kinetic_energy_and_motion": "O 81%"}, {"frequency_cm-1": 245, "symmetry": "B3g", "allowed_in": "Raman", "gruneisen_parameter": 0.01, "slope_cm-1_per_GPa": 0.0, "kinetic_energy_and_motion": "O 89%"}, {"frequency_cm-1": 266, "symmetry": "B2g", "allowed_in": "Raman", "gruneisen_parameter": 0.52, "slope_cm-1_per_GPa": 1.0, "kinetic_energy_and_motion": "O 99%"}, {"frequency_cm-1": 271, "symmetry": "Ag", "allowed_in": "Raman", "gruneisen_parameter": 0.36, "slope_cm-1_per_GPa": 0.7, "kinetic_energy_and_motion": "O 97%"}, {"frequency_cm-1": 297, "symmetry": "B2g", "allowed_in": "Raman", "gruneisen_parameter": 0.53, "slope_cm-1_per_GPa": 1.1, "kinetic_energy_and_motion": "O 98%"}, {"frequency_cm-1": 300, "symmetry": "Au", "allowed_in": "neither Raman nor infrared", "gruneisen_parameter": 1.41, "slope_cm-1_per_GPa": 3.1, "kinetic_energy_and_motion": "O 97%; stretches Lu–O and Bi–O"}, {"frequency_cm-1": 324, "symmetry": "B1u", "allowed_in": "infrared", "gruneisen_parameter": 1.56, "slope_cm-1_per_GPa": 3.7, "kinetic_energy_and_motion": "O 94%; stretches Lu–O and Bi–O"}, {"frequency_cm-1": 350, "symmetry": "B2u", "allowed_in": "infrared", "gruneisen_parameter": 1.28, "slope_cm-1_per_GPa": 3.3, "kinetic_energy_and_motion": "O 95%; stretches Bi–O and Lu–O"}, {"frequency_cm-1": 375, "symmetry": "B2u", "allowed_in": "infrared", "gruneisen_parameter": 2.35, "slope_cm-1_per_GPa": 6.5, "kinetic_energy_and_motion": "O 97%; stretches Lu–O"}, {"frequency_cm-1": 381, "symmetry": "B1g", "allowed_in": "Raman", "gruneisen_parameter": 1.49, "slope_cm-1_per_GPa": 4.2, "kinetic_energy_and_motion": "O 97%; stretches Lu–O and Bi–O"}, {"frequency_cm-1": 383, "symmetry": "Au", "allowed_in": "neither Raman nor infrared", "gruneisen_parameter": 2.48, "slope_cm-1_per_GPa": 7.0, "kinetic_energy_and_motion": "O 97%; stretches Lu–O"}, {"frequency_cm-1": 385, "symmetry": "B2g", "allowed_in": "Raman", "gruneisen_parameter": 1.01, "slope_cm-1_per_GPa": 2.9, "kinetic_energy_and_motion": "O 98%; stretches Bi–O"}, {"frequency_cm-1": 391, "symmetry": "B3u", "allowed_in": "infrared", "gruneisen_parameter": 1.17, "slope_cm-1_per_GPa": 3.4, "kinetic_energy_and_motion": "O 95%; stretches Bi–O"}, {"frequency_cm-1": 394, "symmetry": "B3u", "allowed_in": "infrared", "gruneisen_parameter": 1.92, "slope_cm-1_per_GPa": 5.6, "kinetic_energy_and_motion": "O 98%; stretches Lu–O"}, {"frequency_cm-1": 395, "symmetry": "Ag", "allowed_in": "Raman", "gruneisen_parameter": 1.02, "slope_cm-1_per_GPa": 3.0, "kinetic_energy_and_motion": "O 100%; stretches Lu–O and Bi–O"}, {"frequency_cm-1": 408, "symmetry": "B3g", "allowed_in": "Raman", "gruneisen_parameter": 1.04, "slope_cm-1_per_GPa": 3.1, "kinetic_energy_and_motion": "O 99%; stretches Bi–O"}, {"frequency_cm-1": 408, "symmetry": "B1u", "allowed_in": "infrared", "gruneisen_parameter": 1.39, "slope_cm-1_per_GPa": 4.2, "kinetic_energy_and_motion": "O 99%; stretches Lu–O"}, {"frequency_cm-1": 420, "symmetry": "Ag", "allowed_in": "Raman", "gruneisen_parameter": 1.14, "slope_cm-1_per_GPa": 3.5, "kinetic_energy_and_motion": "O 97%; stretches Bi–O"}, {"frequency_cm-1": 426, "symmetry": "B2u", "allowed_in": "infrared", "gruneisen_parameter": 1.9, "slope_cm-1_per_GPa": 5.9, "kinetic_energy_and_motion": "O 99%; stretches Lu–O"}, {"frequency_cm-1": 431, "symmetry": "Au", "allowed_in": "neither Raman nor infrared", "gruneisen_parameter": 1.7, "slope_cm-1_per_GPa": 5.4, "kinetic_energy_and_motion": "O 98%; stretches Lu–O"}, {"frequency_cm-1": 449, "symmetry": "B1g", "allowed_in": "Raman", "gruneisen_parameter": 2.05, "slope_cm-1_per_GPa": 6.8, "kinetic_energy_and_motion": "O 100%; stretches Lu–O"}, {"frequency_cm-1": 456, "symmetry": "B3g", "allowed_in": "Raman", "gruneisen_parameter": 2.02, "slope_cm-1_per_GPa": 6.8, "kinetic_energy_and_motion": "O 100%; stretches Lu–O"}, {"frequency_cm-1": 474, "symmetry": "Ag", "allowed_in": "Raman", "gruneisen_parameter": 1.38, "slope_cm-1_per_GPa": 4.8, "kinetic_energy_and_motion": "O 99%; stretches Lu–O"}, {"frequency_cm-1": 487, "symmetry": "B3u", "allowed_in": "infrared", "gruneisen_parameter": 0.63, "slope_cm-1_per_GPa": 2.2, "kinetic_energy_and_motion": "O 95%; stretches Bi–O"}, {"frequency_cm-1": 506, "symmetry": "B2g", "allowed_in": "Raman", "gruneisen_parameter": 0.78, "slope_cm-1_per_GPa": 2.9, "kinetic_energy_and_motion": "O 99%; stretches Bi–O"}, {"frequency_cm-1": 517, "symmetry": "B1u", "allowed_in": "infrared", "gruneisen_parameter": 0.83, "slope_cm-1_per_GPa": 3.1, "kinetic_energy_and_motion": "O 97%; stretches Bi–O"}, {"frequency_cm-1": 562, "symmetry": "B2g", "allowed_in": "Raman", "gruneisen_parameter": 1.29, "slope_cm-1_per_GPa": 5.3, "kinetic_energy_and_motion": "O 100%; stretches Lu–O"}, {"frequency_cm-1": 565, "symmetry": "B1g", "allowed_in": "Raman", "gruneisen_parameter": 1.27, "slope_cm-1_per_GPa": 5.3, "kinetic_energy_and_motion": "O 98%; stretches Lu–O"}, {"frequency_cm-1": 576, "symmetry": "B3g", "allowed_in": "Raman", "gruneisen_parameter": 1.47, "slope_cm-1_per_GPa": 6.2, "kinetic_energy_and_motion": "O 100%; stretches Lu–O"}], "bulk_modulus_GPa": 136, "percent_change_of_axes_for_1_percent_of_volume": {"a": 0.32, "b": 0.38, "c": 0.29}}, "structure": {"cell": {"a": 6.122, "b": 8.282, "c": 5.683}, "sites": [["Lu", "4a", 0, 0, 0], ["Bi", "4c", 0.0333, 0.25, 0.4878], ["O", "4c", 0.4538, 0.25, 0.639], ["O", "8d", 0.1828, 0.5635, 0.669]], "relaxed_in": "r²SCAN", "starting_structure": "a calculated one from the Open Quantum Materials Database"}, "ground_state": {"method": "r²SCAN", "program": "dft", "energy_above_hull_meV_per_atom": 36, "magnetic_order": "none"}, "notes_on_the_results": {"notes": ["A separate calculation of its harmonic spectrum, by frozen waves, found no imaginary mode at its own wavevectors.", "The remaining notes are on the crystal's structure and ground state.", "Without spin–orbit coupling, a wide gap in r²SCAN of an oxide of Bi is typically within about 10% of the measured edge of absorption."]}, "run_times": {"this_property": ["r²SCAN relaxation in a fixed cell, 6 runs (20 atoms, 144 k-points): from 15 s (2 steps) to 48 s (5 steps) on 16 vCPUs (AMD EPYC), summing to 2.6 min.", "r²SCAN DFPT Γ-point phonons with their ground state, 3 runs (20 atoms, 36 k-points): 43 to 51 s each on 16 vCPUs (AMD EPYC), summing to 2.4 min.", "Together these used 80 vCPU-minutes."]}}